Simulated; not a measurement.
{"material": "amorphous SiO₂/largely crystalline HfO₂ with an oxide layer of 75% B and 25% Tm", "family": "dipole layers between amorphous silica and largely crystalline hafnia", "design": {"dopant": "Tm", "codopant": "B", "share": 75}, "added_cations_1e14_per_cm2": {"B": 5.44, "Tm": 1.81}, "method": "Learned potentials made this structure. NEP89 quenched the two films, and PET-MAD relaxed them, and then, with every mass set to 25 u, melted the middle of the stack at 5000 K, held it at 3200 K for 4.5 ps, cooled it to 1400 K in 9 ps and then to 100 K, and relaxed it. r²SCAN in our DFT code at 500 eV (PAW, Γ point, dipole correction) then relaxed it for up to 12 steps, towards 0.12 eV/Å. Atoms tagged 0 stayed where the potentials put them, and those tagged 2 moved as one body. The undoped stacks' and crystalline oxides' values were calculated beforehand in our DFT code, with the same PAW files. A threshold shift is the vacuum step of a blank, which is the same stack with a layer of HfO₂, less this stack's. The learned potential is poor for open 4f shells, so it melted Lu in place of Tm, and only the DFT relaxation tells the two apart. There Tm is trivalent, with its 4f electrons held in the core, so their levels are left out of the gap.", "check_against_measurements": "This method missed its check: for six elements, differences between mean shifts were 0.32 V off, where 0.25 was allowed and predicting no change gives 0.44. That supports a large change's direction, and not its size. The other quantities are unchecked. No measured shift was compared for B. No measured shift was compared for Tm.", "limits": "There is no silicon channel, gate metal or fixed charge, and the layer was put at the interface by hand. The potentials have no explicit long-range electrostatics. PET-MAD's energies favour large dipoles more than r²SCAN's do, so it probably exaggerates differences between layers. The slab's free faces can set its gap. The melt's height is fixed by an assumed volume for each oxide, which the added thickness mostly repeats.", "note": "This is one small glass. Its step scatters from glass to glass by 0.6 to 1.2 V, depending on the layer, so only the mean of many is a prediction. A state's shares are as our DFT code divides it among the atoms, and another division would give other shares.", "caution": "Some of these results are doubtful; see the notes after them.", "zero_of_the_shifts": "The blank only adds HfO₂ to HfO₂, which should shift nothing, yet its vacuum step lies 0.26 ± 0.05 V from that of the stack with no layer, for an unknown cause. So the zero of these shifts is unsure by about that much, and those from the blank were mostly more negative than the measured ones. This layer's mean shift is negative from the blank and positive from the stack with no layer, so the calculation doesn't show which way it moves a threshold.", "threshold_shift_of_all_cells_V": {"mean": -0.228, "standard_error": 0.086, "cells": 127, "mean_from_the_stack_with_no_layer": 0.036}, "r2SCAN": {"vacuum_step_hafnia_less_silica_eV": -0.319, "slab_gap_eV": 4.083, "highest_filled_state_shares": {"O": 0.95, "Si": 0.0, "Hf": 0.05, "Tm": 0.0, "B": 0.0}, "lowest_empty_state_shares": {"O": 0.6, "Si": 0.1, "Hf": 0.21, "Tm": 0.06, "B": 0.03}, "threshold_shift_V": -0.429, "largest_force_left_eV_per_angstrom": 0.074, "dopants": {"B": {"effective_coordination_number": 2.95, "oxygen_bond_angstrom": 1.375, "share_of_its_oxygens_on_Si": 0.25, "share_of_its_oxygens_on_Hf": 0.56}, "Tm": {"effective_coordination_number": 5.01, "oxygen_bond_angstrom": 2.208, "share_of_its_oxygens_on_Si": 0.0, "share_of_its_oxygens_on_Hf": 0.7}}, "Si_O_Si_bridges": 45, "oxygens_on_one_Si": 6, "O_O_bonds": 0}, "structure_from_the_learned_potentials": {"cell_angstrom": [10.5, 10.5, 29.0], "elements": "O Si Si O Si Si O O O O O O O O Si Si O Si O O Si O Si O O O O O O O O O Si Si Si Si O Si O O O O O O O O O Si Si Si O O Si O Si Si Si O O Si O Si O O O O O O O O Si O O O O Hf O Hf Hf O O Hf O O Hf O O O O O O O O O Hf O O O O Hf Hf O Hf Hf Hf O O Hf O Hf O O Hf Hf Hf O Hf O Hf Hf O Hf O O O O O O O O O O O O Hf O O Hf O O Hf Hf O O Tm B B B O O O O Tm O B O O O O B O O O B", "tags": "00111101010010011110101010000111100000111001111110000100010111100000100121211221211121122222111212121221122221222221121211111112212111122221121211111111111111111111", "positions_angstrom": [[3.792, 8.636, 7.823], [7.759, 6.128, 6.09], [9.68, 1.107, 9.591], [5.321, 9.272, 12.564], [10.485, 8.724, 9.062], [2.019, 9.518, 11.199], [2.529, 9.743, 5.893], [4.101, 5.202, 10.018], [0.84, 8.974, 7.697], [9.638, 7.353, 9.142], [9.82, 1.981, 8.225], [0.315, 0.647, 6.205], [0.952, 8.689, 10.343], [5.934, 2.507, 5.799], [5.158, 8.145, 8.564], [5.49, 0.341, 12.983], [8.27, 3.598, 12.226], [3.178, 1.15, 9.245], [3.162, 1.976, 16.322], [5.305, 6.587, 8.181], [0.784, 1.459, 12.119], [7.894, 6.068, 7.701], [4.85, 5.237, 11.454], [7.062, 10.428, 5.753], [4.434, 1.361, 12.269], [6.581, 5.103, 5.641], [7.075, 1.338, 7.951], [5.059, 8.904, 5.516], [7.426, 7.683, 5.68], [5.051, 8.276, 10.161], [2.951, 8.433, 11.908], [6.302, 0.487, 10.308], [7.56, 4.091, 10.822], [0.003, 4.905, 6.228], [1.467, 10.311, 6.978], [2.9, 5.617, 6.022], [6.392, 8.9, 7.821], [5.436, 4.038, 6.107], [4.166, 3.987, 12.242], [4.65, 6.641, 12.229], [6.617, 3.019, 9.962], [0.161, 3.307, 6.075], [8.515, 2.015, 5.902], [6.451, 5.158, 11.311], [1.291, 10.43, 12.329], [0.452, 1.544, 10.516], [3.159, 2.474, 10.208], [9.043, 3.0, 13.552], [6.101, 1.644, 9.177], [7.073, 1.446, 6.333], [10.377, 5.223, 7.827], [4.625, 1.343, 8.531], [3.629, 8.592, 6.187], [8.671, 4.87, 9.898], [6.535, 8.962, 6.182], [9.963, 1.967, 6.605], [4.356, 5.309, 8.446], [2.002, 2.465, 12.505], [9.2, 5.596, 5.507], [3.468, 2.574, 11.813], [2.999, 10.394, 10.25], [4.528, 8.175, 11.698], [9.553, 10.042, 9.198], [1.372, 5.433, 5.554], [4.016, 4.548, 5.435], [2.956, 5.472, 7.648], [5.168, 4.098, 7.722], [2.117, 0.875, 8.052], [10.034, 1.823, 13.055], [3.246, 7.139, 5.615], [9.157, 5.873, 8.68], [3.19, 9.856, 17.614], [4.285, 7.453, 23.565], [1.799, 3.71, 15.157], [0.787, 10.267, 23.52], [6.063, 0.153, 19.575], [4.316, 9.261, 19.919], [0.787, 3.647, 22.03], [4.287, 8.899, 22.042], [7.507, 1.422, 19.75], [6.039, 5.062, 21.548], [2.383, 5.169, 19.487], [5.997, 7.106, 18.048], [6.172, 4.166, 18.081], [4.286, 3.646, 22.032], [5.261, 0.464, 14.552], [0.738, 1.809, 15.979], [6.038, 10.312, 21.558], [0.786, 5.013, 23.505], [7.784, 10.267, 23.519], [7.789, 5.014, 23.505], [2.537, 5.061, 21.549], [7.867, 6.287, 19.563], [5.166, 6.46, 15.293], [2.553, 0.131, 19.42], [7.784, 2.209, 23.561], [8.754, 2.237, 17.927], [7.784, 7.454, 23.563], [1.009, 1.13, 18.819], [6.035, 6.309, 23.135], [7.482, 3.207, 16.617], [4.284, 2.207, 23.563], [0.787, 8.901, 22.045], [4.688, 0.254, 16.408], [4.42, 3.1, 17.887], [2.537, 2.532, 21.747], [9.537, 7.786, 21.753], [7.786, 8.9, 22.044], [9.535, 10.313, 21.563], [5.938, 5.616, 19.468], [6.035, 7.786, 21.752], [2.536, 10.313, 21.56], [9.536, 6.308, 23.135], [9.535, 1.066, 23.144], [2.536, 6.309, 23.135], [0.753, 6.332, 19.098], [9.524, 5.208, 19.278], [0.786, 2.209, 23.559], [7.74, 8.408, 18.015], [6.036, 1.062, 23.142], [7.042, 4.959, 15.489], [0.915, 8.051, 17.893], [2.658, 7.184, 17.258], [8.631, 10.058, 17.532], [0.764, 3.974, 19.921], [4.761, 4.274, 15.873], [0.595, 9.527, 16.681], [9.535, 2.534, 21.749], [4.29, 10.265, 23.517], [8.225, 3.623, 19.831], [4.287, 5.013, 23.505], [4.039, 6.532, 19.499], [9.992, 4.23, 14.196], [1.281, 8.996, 19.602], [4.284, 8.137, 18.175], [9.537, 5.061, 21.547], [6.034, 2.534, 21.748], [7.785, 3.648, 22.03], [2.537, 7.787, 21.753], [4.248, 3.954, 19.829], [10.282, 0.681, 17.349], [2.536, 1.064, 23.142], [7.427, 9.081, 19.872], [0.786, 7.453, 23.564], [8.906, 6.147, 15.837], [8.211, 2.406, 19.204], [5.702, 5.194, 15.54], [5.823, 7.684, 15.674], [4.868, 8.63, 15.947], [8.157, 2.574, 14.832], [7.188, 7.738, 15.837], [8.486, 1.298, 10.684], [2.961, 5.541, 15.924], [4.311, 1.34, 19.018], [1.918, 2.41, 15.852], [5.894, 1.878, 16.909], [5.902, 9.733, 17.801], [9.464, 7.367, 17.496], [8.939, 4.687, 17.309], [7.31, 0.803, 11.185], [2.814, 4.377, 17.677], [7.03, 0.749, 12.517], [0.729, 5.771, 15.409], [0.646, 4.504, 14.911]]}, "structure_after_r2SCAN": {"cell_angstrom": [10.5, 10.5, 29.0], "elements": "O Si Si O Si Si O O O O O O O O Si Si O Si O O Si O Si O O O O O O O O O Si Si Si Si O Si O O O O O O O O O Si Si Si O O Si O Si Si Si O O Si O Si O O O O O O O O Si O O O O Hf O Hf Hf O O Hf O O Hf O O O O O O O O O Hf O O O O Hf Hf O Hf Hf Hf O O Hf O Hf O O Hf Hf Hf O Hf O Hf Hf O Hf O O O O O O O O O O O O Hf O O Hf O O Hf Hf O O Tm B B B O O O O Tm O B O O O O B O O O B", "tags": "00111101010010011110101010000111100000111001111110000100010111100000100121211221211121122222111212121221122221222221121211111112212111122221121211111111111111111111", "positions_angstrom": [[3.792, 8.636, 7.823], [7.759, 6.128, 6.09], [9.731, 1.112, 9.59], [5.374, 9.292, 12.55], [10.516, 8.706, 9.074], [2.024, 9.508, 11.203], [2.529, 9.743, 5.893], [4.07, 5.221, 10.008], [0.84, 8.974, 7.697], [9.639, 7.354, 9.141], [9.82, 1.981, 8.225], [0.315, 0.647, 6.205], [1.017, 8.617, 10.327], [5.934, 2.507, 5.799], [5.158, 8.145, 8.564], [5.543, 0.391, 12.874], [8.245, 3.582, 12.121], [3.171, 1.16, 9.244], [3.11, 2.337, 16.04], [5.305, 6.587, 8.181], [0.806, 1.451, 12.108], [7.894, 6.068, 7.701], [4.846, 5.246, 11.427], [7.062, 10.428, 5.753], [4.527, 1.364, 12.037], [6.581, 5.103, 5.641], [7.075, 1.338, 7.951], [5.059, 8.904, 5.516], [7.426, 7.683, 5.68], [5.036, 8.29, 10.156], [2.984, 8.478, 11.96], [6.375, 0.437, 10.253], [7.532, 4.092, 10.761], [0.003, 4.905, 6.228], [1.467, 10.311, 6.978], [2.9, 5.617, 6.022], [6.392, 8.9, 7.821], [5.436, 4.038, 6.107], [4.181, 3.983, 12.2], [4.656, 6.65, 12.201], [6.579, 3.01, 9.938], [0.161, 3.307, 6.075], [8.515, 2.015, 5.902], [6.44, 5.185, 11.231], [1.221, 10.39, 12.302], [0.507, 1.551, 10.496], [3.119, 2.517, 10.152], [9.084, 3.106, 13.443], [6.102, 1.621, 9.175], [7.073, 1.446, 6.333], [10.377, 5.223, 7.827], [4.625, 1.343, 8.531], [3.629, 8.592, 6.187], [8.661, 4.864, 9.862], [6.535, 8.962, 6.182], [9.963, 1.967, 6.605], [4.356, 5.309, 8.446], [2.082, 2.377, 12.503], [9.2, 5.596, 5.507], [3.502, 2.572, 11.747], [2.982, 10.408, 10.251], [4.553, 8.197, 11.706], [9.613, 10.035, 9.241], [1.372, 5.433, 5.554], [4.016, 4.548, 5.435], [2.956, 5.472, 7.648], [5.168, 4.098, 7.722], [2.117, 0.875, 8.052], [10.051, 1.888, 12.99], [3.246, 7.139, 5.615], [9.157, 5.873, 8.68], [3.097, 10.195, 17.338], [4.2, 7.84, 23.252], [1.799, 4.07, 14.859], [0.703, 10.654, 23.207], [6.01, 0.541, 19.281], [4.244, 9.65, 19.619], [0.702, 4.034, 21.717], [4.203, 9.286, 21.73], [7.467, 1.796, 19.505], [5.954, 5.449, 21.235], [2.297, 5.553, 19.174], [5.914, 7.481, 17.768], [6.084, 4.587, 17.754], [4.202, 4.033, 21.719], [5.269, 0.723, 14.387], [0.691, 2.201, 15.675], [5.954, 10.699, 21.245], [0.702, 5.4, 23.192], [7.7, 10.653, 23.206], [7.704, 5.401, 23.192], [2.452, 5.448, 21.236], [7.803, 6.697, 19.235], [5.12, 6.8, 15.034], [2.476, 0.517, 19.13], [7.7, 2.596, 23.248], [8.712, 2.615, 17.683], [7.7, 7.84, 23.25], [0.944, 1.513, 18.5], [5.951, 6.696, 22.822], [7.426, 3.571, 16.39], [4.2, 2.594, 23.25], [0.702, 9.288, 21.732], [4.613, 0.606, 16.218], [4.352, 3.485, 17.583], [2.453, 2.919, 21.435], [9.452, 8.173, 21.44], [7.702, 9.287, 21.731], [9.451, 10.7, 21.25], [5.869, 6.0, 19.175], [5.951, 8.173, 21.439], [2.451, 10.7, 21.248], [9.451, 6.694, 22.822], [9.45, 1.452, 22.831], [2.452, 6.695, 22.822], [0.675, 6.73, 18.812], [9.457, 5.601, 18.983], [0.702, 2.596, 23.247], [7.68, 8.765, 17.742], [5.951, 1.448, 22.829], [6.994, 5.268, 15.139], [0.836, 8.45, 17.586], [2.564, 7.547, 16.969], [8.587, 10.411, 17.279], [0.686, 4.359, 19.597], [4.7, 4.606, 15.521], [0.542, 9.931, 16.372], [9.451, 2.921, 21.436], [4.206, 10.652, 23.204], [8.123, 4.027, 19.527], [4.203, 5.399, 23.192], [3.961, 6.902, 19.223], [10.0, 4.413, 13.908], [1.198, 9.384, 19.291], [4.196, 8.489, 17.903], [9.453, 5.448, 21.234], [5.95, 2.92, 21.436], [7.701, 4.035, 21.718], [2.452, 8.174, 21.44], [4.166, 4.32, 19.515], [10.211, 1.071, 17.042], [2.452, 1.45, 22.83], [7.353, 9.471, 19.58], [0.702, 7.84, 23.251], [8.84, 6.524, 15.53], [8.16, 2.781, 18.951], [5.655, 5.52, 15.218], [5.75, 8.024, 15.437], [4.779, 8.95, 15.712], [8.194, 2.758, 14.724], [7.114, 8.089, 15.582], [8.523, 1.33, 10.633], [2.905, 5.939, 15.604], [4.238, 1.693, 18.667], [1.887, 2.778, 15.556], [5.844, 2.253, 16.665], [5.851, 10.091, 17.523], [9.409, 7.74, 17.165], [8.871, 5.07, 17.008], [7.373, 0.793, 11.13], [2.763, 4.777, 17.356], [7.103, 0.739, 12.454], [0.642, 6.089, 15.06], [0.614, 4.803, 14.612]]}, "notes_on_the_results": {"known_limit": "Where our DFT code holds a lanthanide's 4f shell in the core, it uses pslibrary's PAW files with an added f projector. That projector was set by agreement with VASP, so a repeat in VASP isn't wholly independent. "}, "run_times": ["melt and quench of 2 cells with the learned potential PET-MAD, 64 runs (164 atoms): 2,099 to 4,952 s each on 4 vCPUs (AMD EPYC, Intel Xeon).", "r²SCAN relaxation in our DFT code, 128 runs (164 atoms): 104 to 811 s each on 16 vCPUs (AMD EPYC, Intel Xeon).", "HSE06 single point in our DFT code, 4 runs (164 atoms): 453 to 1,046 s each on 16 vCPUs (AMD EPYC, Intel Xeon)."]}